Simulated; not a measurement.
{"formula": "W2Fe21B6", "space_group": "Fm-3m", "property": "relaxed structure and formation energy", "method": {"name": "r²SCAN", "program": "dft", "known_error": "On magnetic metals in our tests, it missed measured formation enthalpies by 0.08 eV per atom and volumes by 2% on average. Its competing phases and elements may have used any of our builds. Put on one zero, their energies agreed within 0.13 meV per atom in nine of ten, but about one magnetic run in fifty ended in another state."}, "notes": ["A learned potential took the relaxation's first steps, and DFT finished it. No distortion of lower symmetry was looked for, except any that an order of spins or orbitals brings, so the crystal may be unstable against one.", "The values with spin–orbit coupling rest on a further run, with no atom moved and the spins started along c. All the others leave it out.", "The hull is built from a list of measured and predicted phases of these elements, in the same method. Most of those were relaxed by a learned potential and then loosely by DFT, which in a few left the potential's cell as it was.", "In our tests the cohesive energies of 22 transition metals missed by 0.4 eV per atom on average, and a compound carries its elements' errors in proportion.", "The states at the Fermi level are averaged over about 0.1 eV.", "A label such as Fe1 counts that element's sites, in the structure's order.", "The formation energy is relative to bcc W, ferromagnetic bcc Fe and α-rhombohedral B.", "Our list of phases has no other structure of this formula, so none was compared.", "r²SCAN puts the magnetic metals Cr, Fe and Co too low in energy beside many of their compounds, so one that has been made can seem unstable, most of all where that element is among its competing phases. In our tests, the formation energies of CoSb, Co₂P, Zr₂Co, HfCo₂, FeGe, FeSi and Cr₃Si lay about 0.1 to 0.2 eV per atom above measured ones, but those of Pt's alloys with Cr or Fe (CrPt₃, FePt, FePt₃ and Fe₃Pt) lay about as far below.", "r²SCAN can give a metal moments that are too large, or that the real one lacks, and can choose the wrong order."], "structure": {"cell": {"a": 10.655}, "sites": [["W", "8c", 0.25, 0.25, 0.25], ["Fe", "4a", 0, 0, 0], ["Fe", "32f", 0.3825, 0.3825, 0.3825], ["Fe", "48h", 0, 0.1721, 0.1721], ["B", "24e", 0.2763, 0, 0]], "relaxed_in": "r²SCAN", "before_relaxation": {"source": "a calculated one from the Alexandria database", "space_group": "Fm-3m", "cell": {"a": 10.599}, "sites": [["W", "8c", 0.25, 0.25, 0.25], ["Fe", "4a", 0, 0, 0], ["Fe", "32f", 0.3824, 0.3824, 0.3824], ["Fe", "48h", 0, 0.1709, 0.1709], ["B", "24e", 0.2751, 0, 0]]}}, "values": {"formation_energy_eV_per_atom": -0.113, "energy_above_hull_meV_per_atom": 53, "cohesive_energy_eV_per_atom": 5.32, "band_gap_eV": 0.0, "states_at_fermi_level_per_eV_per_atom": 0.43, "unenhanced_sommerfeld_coefficient_mJ_per_K2_per_mol_of_atoms": 1.02, "density_g_per_cm3": 8.81, "volume_Å3_per_atom": 10.43, "magnetic_order": "ferrimagnetic", "kind_of_order_is_decided_in_this_method": true, "net_moment_μB_per_formula_unit": 46.3, "formation_energy_with_spin_orbit_eV_per_atom": -0.111, "band_gap_with_spin_orbit_eV": 0.0, "states_at_fermi_level_with_spin_orbit_per_eV_per_atom": 0.44, "dimensions_of_bonding": 3, "is_polar": false, "nearest_neighbours_Å": {"Fe–B": 2.1, "Fe–Fe": 2.35, "W–Fe": 2.44}, "neighbours": {"W": "16 Fe (4 at 2.44 and 12 at 2.91 Å)", "Fe1": "12 Fe at 2.59 Å", "Fe2": "3 B at 2.10 Å, 1 W at 2.44 Å and 9 Fe (3 at 2.50 and 6 at 2.63 Å)", "Fe3": "2 B at 2.14 Å, 10 Fe (1 at 2.35, 5 at 2.59 and 4 at 2.63 Å) and 2 W at 2.91 Å", "B": "8 Fe (4 at 2.10 and 4 at 2.14 Å) [BFe₈ square antiprism]"}, "lowest_mixture_of_other_formulas": [{"formula": "Fe2B", "space_group": "I4/mcm", "share_of_atoms": 0.414, "formation_energy_eV_per_atom": -0.243, "structure_is_from": "the Materials Project"}, {"formula": "Fe", "share_of_atoms": 0.414}, {"formula": "W2FeB2", "space_group": "P4/mbm", "share_of_atoms": 0.172, "formation_energy_eV_per_atom": -0.378, "structure_is_from": "the Materials Project"}], "energy_above_that_mixture_meV_per_atom": 53}, "notes_on_the_results": {"notes": ["The relaxed crystal is itself among the listed phases, one from Alexandria."]}, "run_times": {"relaxation_and_ground_state": ["The learned potential PET-OMat, first guess at the structure, which DFT may not use (29 atoms): 8 s on 4 vCPUs (Intel Xeon).", "r²SCAN single point (29 atoms, 3×3×3 k-mesh, spin-polarised): 81 s on 4 vCPUs (AMD EPYC 7R32).", "r²SCAN single point, 3 runs (29 atoms, spin-polarised, light settings): from 27 s to 3.7 min (both of those: 6×6×6 k-mesh) on 16 vCPUs (AMD EPYC), summing to 4.6 min.", "r²SCAN single point (29 atoms, 6×6×6 k-mesh, spin-polarised, light settings): 80 s on one H100 GPU.", "r²SCAN relaxation, 2 runs (29 atoms, 5×5×5 k-mesh, spin-polarised): 16 s (5 steps) and 26 s (8 steps) on 16 vCPUs (AMD EPYC).", "r²SCAN relaxation (29 atoms, 5×5×5 k-mesh, spin-polarised, 5 steps): 52 s on 4 vCPUs (Intel Xeon 6975P-C).", "r²SCAN single point, 6 runs (29 atoms, light settings): from 32 s to 2.8 min (both of those: 6×6×6 k-mesh, spin-polarised) on 4 vCPUs, summing to 6.4 min.", "r²SCAN single point, 9 runs (spin-polarised): from 9 s (29 atoms, 5×5×5 k-mesh, light settings) to 2.8 min (29 atoms, 6×6×6 k-mesh, light settings) on 16 vCPUs (AMD EPYC), summing to 6.5 min.", "r²SCAN single point, with its SCF unconverged, 2 runs (29 atoms, 6×6×6 k-mesh, spin-polarised, light settings): 8.2 to 21 min each on 4 vCPUs.", "r²SCAN single point with band energies (29 atoms, 7×7×7 k-mesh, bands at 47 k-points, spin-polarised): 21 s on 16 vCPUs (AMD EPYC).", "r²SCAN single point with density of states (29 atoms, 4×4×4 k-mesh, 8×8×8 k-mesh for the density of states, spin-polarised): 30 s on 4 vCPUs (AMD EPYC 9R45).", "r²SCAN+SOC single point with density of states (29 atoms, 4×4×4 k-mesh, 8×8×8 k-mesh for the density of states): 10 min on 16 vCPUs (AMD EPYC).", "Together these used 8.6 vCPU-hours and 80 s of an H100."]}}